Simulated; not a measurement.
{"formula": "Sr3CaFe4O12", "space_group": "Amm2", "property": "magnetic ground state among collinear orders", "method": {"name": "r²SCAN", "program": "dft", "known_error": "On oxides and halides that come out as metals without a U in our tests, it told rightly whether a magnet has a net moment or is an antiferromagnet in 25 of 44, and gave moments to 32 of 38 that have no magnetic order. Its competing phases and elements may have used any of our builds. Put on one zero, their energies agreed within 0.13 meV per atom in nine of ten, but about one magnetic run in fifty ended in another state."}, "notes": ["The moments are spins alone, and a site's is that within a sphere whose radius is about 0.4 of its atom's shortest bond.", "A label such as O3 counts that element's sites, in the structure's order.", "The polarisation is averaged over about 0.1 eV.", "Moments that are too large can reverse the polarisation's sign, as they do in iron.", "In our tests r²SCAN made most magnetic metals' net moments too large, a few by over half. A weak moment can be several times too large, and even a large one may not be real.", "Without a U, r²SCAN can turn an insulating oxide or halide with moments into a metal."], "caution": "Some of these results are doubtful; see the notes after them.", "values": {"magnetic_order": "ferromagnetic", "kind_of_order_is_decided_in_this_method": true, "net_moment_μB_per_formula_unit": 15.37, "magnetisation_T": 0.81, "site_moments_μB": {"Fe": 3.11, "O3": 0.14, "O4": 0.14, "O1": 0.13, "O5": 0.13, "O2": 0.14}, "spin_polarisation_at_fermi_level_percent": 5, "list_of_orders": [{"order": "parallel spins", "energy_meV_per_magnetic_atom": 0}, {"order": "spins opposed in none of the Fe–Fe pairs at 3.78 Å, none at 3.81 Å, all at 3.84 Å and none at 5.38 Å", "energy_meV_per_magnetic_atom": 6.7}, {"order": "spins opposed in all of the Fe–Fe pairs at 3.78 Å, none at 3.81 Å, none at 3.84 Å and half at 5.38 Å", "energy_meV_per_magnetic_atom": 9.1}, {"order": "spins opposed in none of the Fe–Fe pairs at 3.78 Å, half at 3.81 Å, none at 3.84 Å and half at 5.38 Å", "energy_meV_per_magnetic_atom": 35}, {"order": "spins opposed in all of the Fe–Fe pairs at 3.78 Å, all at 3.81 Å, all at 3.84 Å and none at 5.38 Å", "energy_meV_per_magnetic_atom": 301}]}, "structure": {"cell": {"a": 7.609, "b": 7.61, "c": 7.623}, "sites": [["Sr", "2a", 0, 0, 0], ["Sr", "2a", 0, 0, 0.4993], ["Sr", "2b", 0.5, 0, 0.5003], ["Ca", "2b", 0.5, 0, 0.0025], ["Fe", "8f", 0.2518, 0.2499, 0.2501], ["O", "4c", 0.2415, 0, 0.2487], ["O", "4c", 0.2655, 0, 0.7544], ["O", "4d", 0, 0.2395, 0.7496], ["O", "4e", 0.5, 0.2362, 0.2467], ["O", "8f", 0.2533, 0.2491, 0.9999]], "relaxed_in": "r²SCAN", "starting_structure": "a calculated one from the Materials Project"}, "ground_state": {"method": "r²SCAN", "program": "dft", "energy_above_hull_meV_per_atom": 10}, "notes_on_the_results": {"notes": ["By their coarse meshes of k-points, the list's energies can be several meV off.", "The crystal's relaxation began in space group Pm with 20 atoms in the primitive cell, and ended within 0.03 Å of the higher symmetry of space group Amm2.", "The pairs that O bridges at over 140° are Fe–O–Fe at 3.78 to 3.83 Å (173 to 179°).", "This is the lowest state found from 19 collinear starts. The list's distances and energies, per Fe, are from rougher runs with fewer k-points, on the structure relaxed from parallel spins. With the two compared states relaxed and with the full k-points, the best other state lies 5.2 meV per Fe higher. The best other state turns over less often than the simplest orders do, as with two layers up and two down, or unevenly, as with one spin in four. Against parallel spins, the lowest of the simplest lies at +61 meV per Fe with the full k-points. The list leaves out further states, from +76 up.", "It isn't a half-metal: the minority spin has a gap of 0.40 eV, but the Fermi level lies 0.22 eV above it."]}}